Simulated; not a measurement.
{"formula": "BaPb2BrF5", "space_group": "P4/nmm", "property": "Bader charges", "method": {"name": "r²SCAN, with Bader's analysis of the density", "program": "our DFT code", "known_error": "In our tests on over 100 crystals, our DFT code's and VASP's mean charges of an element differed by 0.01 e in the median, and by about 0.3 e at most, in perchlorates, where our DFT code's match a calculation with all the electrons."}, "notes": ["A Bader charge is not an oxidation state: in a salt it's usually smaller, and in an alloy it also counts how the atoms share the space.", "Our own script averages the atoms' charges, and gives any maximum of the density on a bond between two like atoms of a non-metal or metalloid to those atoms.", "The values leave out spin–orbit coupling.", "The remaining notes are on the crystal's structure and ground state.", "Without spin–orbit coupling, the gap in r²SCAN of a halide of Tl or Pb is typically about 10% too narrow.", "With spin–orbit coupling a gap in r²SCAN is usually too narrow, so it needn't be nearer the real one than the gap without."], "values": {"mean_charges_e": {"Ba": 1.75, "Pb": 1.5, "Br": -0.73, "F": -0.8}, "mean_basin_volumes_Å3": {"Ba": 22.8, "Pb": 22.4, "Br": 37.1, "F": 13.6}}, "structure": {"origin_choice": 2, "cell": {"a": 5.954, "c": 9.731}, "sites": [["Ba", "2a", 0.75, 0.25, 0], ["Pb", "2c", 0.25, 0.25, 0.2752], ["Pb", "2c", 0.25, 0.25, 0.6795], ["Br", "2b", 0.75, 0.25, 0.5], ["F", "2c", 0.25, 0.25, 0.0387], ["F", "8j", 0.0156, 0.0156, 0.8137]], "relaxed_in": "r²SCAN", "starting_structure": "a calculated one from the Materials Project"}, "ground_state": {"method": "r²SCAN", "program": "our DFT code", "energy_above_hull_meV_per_atom": 0, "magnetic_order": "none"}, "run_times": {"this_property": ["Our DFT code, r²SCAN single point with Bader charges (18 atoms, 128 k-points): 22 s on 4 vCPUs (AMD EPYC)."]}}